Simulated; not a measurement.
{"formula": "NdTaO4", "space_group": "C2/c", "property": "band gap under pressure", "method": {"name": "r²SCAN, from cells of slightly less and more volume with the shape and atoms relaxed, at 0 K", "program": "our DFT code", "known_error": "In our tests of r²SCAN on nine mostly stiff crystals without moments, the gap's dE/d ln V was on average 1.0 eV from the measured one and its dE/dP 7 meV per GPa, though a soft crystal's error per GPa can be many times that; none of those tests used our PAW files with 4f in the core."}, "notes": ["With 4f held in the core, the band edges are those of the other electrons, and the real crystal may have a 4f level between them.", "The slopes leave out spin–orbit coupling, which can change them.", "The remaining notes are on the crystal's structure and ground state.", "Nd is calculated as trivalent, with its 4f electrons held in the core, so their moment and levels are left out. Its PAW file is pslibrary's, regenerated with an added f projector that was set by agreement with VASP.", "The gap in r²SCAN is usually too narrow, but the 4f levels that are left out, above all Pr's and Tb's, can really lie inside a wide gap, and make the real one narrower still.", "The ground state's values with spin–orbit coupling are our DFT code's without it, plus the changes that VASP finds in r²SCAN, since our DFT code can't add it with our PAW files that hold 4f electrons in the core."], "caution": "Some of these results are doubtful; see the notes after them.", "structure": {"cell": {"a": 7.175, "b": 11.302, "c": 5.135, "beta": 130.03}, "sites": [["Nd", "4e", 0, 0.1316, 0.25], ["Ta", "4e", 0, 0.5995, 0.25], ["O", "8f", 0.15, 0.294, 0.6602], ["O", "8f", 0.2356, 0.4684, 0.1993]], "relaxed_in": "r²SCAN", "starting_structure": "a measured one from the Crystallography Open Database"}, "values": {"gap_slope_with_pressure_meV_per_GPa": -2.3, "gap_slope_with_log_volume_eV": 0.33, "least_direct_gap_slope_with_log_volume_eV": 0.81, "hydrostatic_bulk_modulus_GPa": 146}, "ground_state": {"method": "r²SCAN", "program": "our DFT code", "energy_above_hull_meV_per_atom": 0, "band_gap_eV": 4.62, "band_gap_with_spin_orbit_eV": 4.58, "magnetic_order_without_4f_moments": "none"}, "notes_on_the_results": {"notes": ["With 2% less and more volume (steps of 0.02 in ln V), and the shape and atoms relaxed, the pressure changes by +3.09 and −2.74 GPa, which is a bulk modulus of 146 GPa. Each 1% of volume changes a by 0.36%, b by 0.47% and c by 0.29%, and the angles too.", "The r²SCAN gap changes by −3 meV when squeezed and by +10 meV when stretched, so dE/d ln V is 0.33 eV and dE/dP is −2.3 meV per GPa. The two sides differ, so that slope is rough.", "The least direct gap changes by −18 meV when squeezed and by +15 meV when stretched, so its dE/d ln V is 0.81 eV and its dE/dP is −5.6 meV per GPa.", "A slope of under 1 eV in the volume is within the method's error, so even its sign is unsure."]}, "run_times": {"this_property": ["Our DFT code, r²SCAN relaxation in a fixed cell, 9 runs (12 atoms, 256 k-points): from 12 s (3 steps) to 30 s (6 steps) on 16 vCPUs (AMD EPYC), summing to 2.8 min.", "Our DFT code, r²SCAN single point with band energies, 3 runs (12 atoms, 60 k-points): from 16 s (bands at 45 k-points) to 19 s (bands at 69 k-points) on 4 vCPUs (AMD EPYC), summing to 53 s.", "Together these used 48 vCPU-minutes."]}}